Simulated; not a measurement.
{"formula": "YMnInTe3", "space_group": "Pnma", "property": "electric field gradients and quadrupole couplings", "method": {"name": "r²SCAN+rVV10", "program": "dft", "known_error": "In our tests on 74 crystals, none a known magnet or with a U, 83 quadrupole couplings lay typically 10% from the measured ones, but small ones can be far off, and in four salts with nearly degenerate d orbitals Fe's Mössbauer splittings were mostly 1.6 to 3 times too large."}, "notes": ["The gradients are for atoms at rest. Vzz is the tensor's principal value of largest size. A coupling is the size of eQVzz/h, for the isotope's tabulated quadrupole moment Q (Stone, IAEA, INDC(NDS)-0833, 2021). A site's number counts its element's sites in the structure's order.", "Spin–orbit coupling is left out, which can move the gradients at and beside In and Te. In our tests it moved some heavy elements' by next to nothing, and Bi's in Bi₂Se₃ by over half.", "The gradients are those of the magnetic state, whose order, uneven filling of the orbitals or slight distortion can give a site a gradient or an asymmetry that the structure's symmetry forbids. Where it makes a site's atoms differ, the largest is given. An NQR line leaves out the hyperfine field of that order, which would split it.", "The remaining notes are on the crystal's structure and ground state.", "Without a U, the gap in r²SCAN+rVV10 of a compound with moments on an open d shell can be several times too narrow.", "r²SCAN+rVV10 can choose the wrong magnetic order, or give one to a crystal that really has none."], "values": {"sites": {"Y": {"Vzz_1e21_V_per_m2": 2.67, "asymmetry": 0.12}, "Mn": {"Vzz_1e21_V_per_m2": -1.83, "asymmetry": 0.3, "isotope": "55Mn", "quadrupole_coupling_size_MHz": 14.6, "highest_NQR_line_MHz": 4.3}, "In": {"Vzz_1e21_V_per_m2": -1.58, "asymmetry": 0.17, "Vzz_axis": "along b", "isotope": "115In", "quadrupole_coupling_size_MHz": 29.6, "highest_NQR_line_MHz": 4.92}, "Te1": {"Vzz_1e21_V_per_m2": 7.16, "asymmetry": 0.22}, "Te2": {"Vzz_1e21_V_per_m2": -6.66, "asymmetry": 0.38}, "Te3": {"Vzz_1e21_V_per_m2": 6.55, "asymmetry": 0.29}}}, "structure": {"cell": {"a": 11.574, "b": 4.349, "c": 14.983}, "sites": [["Y", "4c", 0.0142, 0.25, 0.2456], ["Mn", "4c", 0.2377, 0.25, 0.7135], ["In", "4c", 0.2719, 0.25, 0.0056], ["Te", "4c", 0.0435, 0.25, 0.6147], ["Te", "4c", 0.2623, 0.25, 0.3252], ["Te", "4c", 0.4257, 0.25, 0.6083]], "relaxed_in": "r²SCAN+rVV10", "starting_structure": "a calculated one from the Open Quantum Materials Database"}, "ground_state": {"method": "r²SCAN+rVV10", "program": "dft", "energy_above_hull_meV_per_atom": 31, "magnetic_order": "antiferromagnetic"}, "notes_on_the_results": {"notes": ["By Löwdin's projections, In's p orbital along the axis of Vzz holds 0.37 electrons, and the two across it 0.36 each on average. These counts move charge from anions to cations, so they compare only between sites with like neighbours, and to about 0.03 electron. In our tests an imbalance of under 0.2 electron followed the gradient poorly."]}, "run_times": {"this_property": ["r²SCAN+rVV10 single point with electric field gradients (48 atoms, 36 k-points, spin-polarised): 3.0 min on 16 vCPUs (AMD EPYC).", "r²SCAN+rVV10 single point (48 atoms, 36 k-points, spin-polarised): 4.4 min on 16 vCPUs (AMD EPYC).", "Together these used 2.0 vCPU-hours."]}}